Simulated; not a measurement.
{"formula": "Ni2Pt3Cu3", "space_group": "Immm", "property": "magnetic moments under pressure", "method": {"name": "r²SCAN, from cells of slightly less and more volume with the shape and atoms relaxed, at 0 K", "program": "dft", "known_error": "In our tests of r²SCAN on three strongly magnetic metals, the net moment's fall with pressure was within 12% of the measured one in two of them, but three times too small in YFe₂, and in 29 crystals whose d ln m/d ln V was 1 or more, another meta-GGA found no magnetic order in half, and typically differed by a factor of two in the rest."}, "notes": ["The values leave out spin–orbit coupling.", "The remaining notes are on the crystal's structure and ground state.", "r²SCAN can give a metal moments that are too large, or that the real one lacks, and can choose the wrong order."], "structure": {"cell": {"a": 3.633, "b": 3.78, "c": 14.933}, "sites": [["Ni", "4i", 0, 0, 0.2499], ["Pt", "2a", 0, 0, 0], ["Pt", "4j", 0.5, 0, 0.3679], ["Cu", "2c", 0.5, 0.5, 0], ["Cu", "4j", 0.5, 0, 0.1304]], "relaxed_in": "r²SCAN", "starting_structure": "a calculated one from the Alexandria database"}, "values": {"log_moment_slope_with_log_volume": 1.26, "hydrostatic_bulk_modulus_GPa": 209}, "ground_state": {"method": "r²SCAN", "program": "dft", "energy_above_hull_meV_per_atom": 42, "magnetic_order": "antiferromagnetic"}, "notes_on_the_results": {"notes": ["With 2% less and more volume (steps of 0.02 in ln V), and the shape and atoms relaxed, in the same magnetic order, the pressure changes by +4.41 and −3.97 GPa, which is a bulk modulus of 209 GPa. Each 1% of volume changes a by 0.43%, b by 0.27% and c by 0.31%.", "The integral of the spin density's size, which is 0.31 μB per atom, changes by −2.60% when squeezed and by +2.43% when stretched, so d ln m/d ln V is 1.26."]}, "run_times": {"this_property": ["r²SCAN relaxation in a fixed cell, 8 runs (16 atoms, 462 k-points, spin-polarised): from 52 s (1 step) to 2.1 min (3 steps) on 16 vCPUs (Intel Xeon), summing to 13 min."]}}